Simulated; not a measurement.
{"formula": "NiIr2Cu", "space_group": "I-4m2", "property": "relaxed structure and formation energy", "method": {"name": "r²SCAN", "program": "our DFT code", "known_error": "On alloys and other crystals with few anions or none in our tests, it missed measured formation enthalpies by 0.05 eV per atom and volumes by 1.5% on average. Its competing phases and elements may have used any of our builds. Put on one zero, their energies agreed within 0.13 meV per atom in nine of ten, but about one magnetic run in fifty ended in another state."}, "notes": ["A learned potential took the relaxation's first steps, and DFT finished it. No distortion of lower symmetry was looked for, except any that an order of spins or orbitals brings, so the crystal may be unstable against one.", "The values with spin–orbit coupling rest on a further run, with no atom moved. All the others leave it out. In our tests on six compounds, our DFT code and VASP differed by 0.01 eV per atom on average in the coupling's effect on the formation energy.", "The hull is built from a list of measured and predicted phases of these elements, in the same method. Most of those were relaxed by a learned potential and then loosely by DFT, which in a few left the potential's cell as it was.", "In our tests the cohesive energies of 22 transition metals missed by 0.4 eV per atom on average, and a compound carries its elements' errors in proportion.", "The states at the Fermi level are averaged over about 0.1 eV.", "A label such as Ir1 counts that element's sites, in the structure's order.", "The formation energy is relative to ferromagnetic fcc Ni, fcc Ir and fcc Cu.", "Our list of phases has no other structure of this formula, so none was compared."], "structure": {"cell": {"a": 3.684, "c": 7.462}, "sites": [["Ni", "2a", 0, 0, 0], ["Ir", "2b", 0, 0, 0.5], ["Ir", "2c", 0, 0.5, 0.25], ["Cu", "2d", 0, 0.5, 0.75]], "relaxed_in": "r²SCAN", "before_relaxation": {"source": "a calculated one from the Alexandria database", "space_group": "I-4m2", "cell": {"a": 3.724, "c": 7.523}, "sites": [["Ni", "2a", 0, 0, 0], ["Ir", "2b", 0, 0, 0.5], ["Ir", "2c", 0, 0.5, 0.25], ["Cu", "2d", 0, 0.5, 0.75]]}}, "values": {"formation_energy_eV_per_atom": 0.057, "energy_above_hull_meV_per_atom": 68, "cohesive_energy_eV_per_atom": 5.64, "band_gap_eV": 0.0, "states_at_fermi_level_per_eV_per_atom": 0.92, "unenhanced_sommerfeld_coefficient_mJ_per_K2_per_mol_of_atoms": 2.16, "density_g_per_cm3": 16.62, "volume_Å3_per_atom": 12.66, "magnetic_order": "none", "formation_energy_with_spin_orbit_eV_per_atom": 0.045, "band_gap_with_spin_orbit_eV": 0.0, "states_at_fermi_level_with_spin_orbit_per_eV_per_atom": 0.91, "dimensions_of_bonding": 3, "is_polar": false, "nearest_neighbours_Å": {"Ir–Cu": 2.61, "Ni–Ir": 2.61}, "neighbours": {"Ni": "8 Ir (4 at 2.61 and 4 at 2.62 Å) and 4 Cu at 2.62 Å [cuboctahedron]", "Ir1": "4 Ni at 2.61 Å, 4 Ir at 2.62 Å and 4 Cu at 2.62 Å [cuboctahedron]", "Ir2": "4 Cu at 2.61 Å, 4 Ni at 2.62 Å and 4 Ir at 2.62 Å [cuboctahedron]", "Cu": "8 Ir (4 at 2.61 and 4 at 2.62 Å) and 4 Ni at 2.62 Å [cuboctahedron]"}, "shortest_distances_of_other_pairs_Å": {"Ni–Ni": 3.68, "Cu–Cu": 3.68}, "lowest_mixture_of_other_formulas": [{"formula": "NiIr", "space_group": "I4_1/amd", "share_of_atoms": 0.5, "formation_energy_eV_per_atom": -0.021, "structure_is_from": "Alexandria"}, {"formula": "Cu", "share_of_atoms": 0.25}, {"formula": "Ir", "share_of_atoms": 0.25}], "energy_above_that_mixture_meV_per_atom": 68}, "notes_on_the_results": {"notes": ["No lower state came from starting with parallel or opposed spins. The first, coarse run had moments, which died in the relaxation."]}, "run_times": {"relaxation_and_ground_state": ["The learned potential PET-OMat, first guess at the structure, which DFT may not use (4 atoms): 9 s on 4 vCPUs (AMD EPYC).", "Our DFT code, r²SCAN single point, 12 runs: from 9 s (4 atoms, 864 k-points, light settings) to 47 s (8 atoms, 432 k-points, spin-polarised, light settings) on 4 vCPUs (Intel Xeon), summing to 4.1 min.", "Our DFT code, r²SCAN single point, 2 runs (8 atoms, spin-polarised, light settings): 17 s (432 k-points) and 30 s (512 k-points) on 16 vCPUs (Intel Xeon).", "Our DFT code, r²SCAN relaxation, 2 runs (4 atoms, 800 k-points, spin-polarised): 28 s (5 steps) and 30 s (4 steps) on 4 vCPUs (Intel Xeon).", "Our DFT code, r²SCAN relaxation (4 atoms, 3,888 k-points, 5 steps): 26 s on 16 vCPUs (Intel Xeon).", "Our DFT code, r²SCAN single point with band energies (4 atoms, 864 k-points, bands at 336 k-points): 26 s on 4 vCPUs (Intel Xeon).", "Our DFT code, r²SCAN single point with density of states (4 atoms, 3,456 k-points): 31 s on 4 vCPUs (Intel Xeon).", "Our DFT code, r²SCAN+SOC single point with density of states (4 atoms, 3,456 k-points): 13 s on 16 vCPUs (AMD EPYC).", "Together these used 48 vCPU-minutes."]}}